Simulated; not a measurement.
{"formula": "Y3Ti4O12", "space_group": "Pnma", "property": "refractive index and optical absorption", "method": {"name": "r²SCAN+U by independent particles, moved to HSE06's gap, without excitons, local fields, phonons or spin–orbit coupling", "program": "dft", "known_error": "We have no test on magnets, and in our tests on 54 other crystals with direct gaps over 1.2 eV, it missed the refractive index measured below the gap by 3% on average."}, "notes": ["In a magnet one shift for all transitions is crude, and those within an ion's own shell, which colour many such crystals, are missing.", "HSE06 can hold up moments and open a false gap in a compound that is really a metal, as many with one d electron or a mixed valence are.", "The onsets share the error of HSE06's gap. In our tests on seven magnetic oxides of Ti or V, HSE06's gap was 0.9 to 2.2 eV wider than the measured one.", "The remaining notes are on the crystal's structure and ground state.", "r²SCAN+U can choose the wrong magnetic order, or give one to a crystal that really has none.", "A U can give moments to a compound with one d electron that really has none, as it does the metal SrVO₃, and VO₂, whose ions really pair."], "caution": "The crystal's structure or ground state is in some doubt; see the notes after the results.", "structure": {"cell": {"a": 22.132, "b": 7.454, "c": 5.289}, "sites": [["Y", "4c", 0.0265, 0.25, 0.0476], ["Y", "4c", 0.1713, 0.25, 0.5851], ["Y", "4c", 0.292, 0.25, 0.0592], ["Ti", "8d", 0.0605, 0.5132, 0.5516], ["Ti", "8d", 0.1759, 0.5021, 0.0653], ["O", "4c", 0.0716, 0.25, 0.4525], ["O", "4c", 0.1945, 0.25, 0.1767], ["O", "4c", 0.3178, 0.25, 0.4791], ["O", "4c", 0.4425, 0.25, 0.1839], ["O", "8d", 0.0129, 0.5449, 0.2461], ["O", "8d", 0.1115, 0.07, 0.877], ["O", "8d", 0.1448, 0.5406, 0.3983], ["O", "8d", 0.2344, 0.0511, 0.7913]], "relaxed_in": "r²SCAN+U (U = 1.4 eV on Ti)", "starting_structure": "a guess, made by putting other elements into another crystal's structure, and relaxing or resizing it with learned potentials"}, "values": {"refractive_index_at_long_wavelengths": 2.32, "electronic_permittivity": 5.41, "refractive_index_at_589_nm": 2.18, "refractive_index_at_589_nm_by_polarisation": {"along a": 1.87, "along b": 2.28, "along c": 2.37}, "birefringence_at_long_wavelengths": 0.307, "birefringence_at_589_nm": 0.501, "abbe_number": null, "onset_of_direct_absorption_at_1_per_μm_eV": 1.63, "onset_above_band_gap_eV": 0.07, "onset_of_direct_absorption_at_10_per_μm_eV": 1.72, "direct_absorption_at_589_nm_per_μm": 21, "efficiency_of_an_ideal_solar_cell_0.5_μm_thick_by_direct_absorption_percent": 25.6}, "ground_state": {"method": "r²SCAN+U", "program": "dft", "energy_above_hull_meV_per_atom": 0, "magnetic_order": "antiferromagnetic", "kind_of_order_is_decided_in_this_method": false}, "notes_on_the_results": {"notes": ["Every transition is moved up by 0.64 eV, which makes the least direct gap 1.59 eV, as in HSE06. The band gap in HSE06 is 1.56 eV, and without phonons nothing is absorbed between the two.", "The transition across r²SCAN+U's least direct gap, at Γ, is weak: its Kane energy 2|p|²/m is 0.02 eV, as a mean over polarisations (0.05 along a, 0.00 along b and 0.00 along c). That is summed over the 2 transitions within about 0.03 eV of the lowest. No transition at that point up to 3.0 eV higher has a mean Kane energy of 1 eV.", "Some polarisation reaches 1 per μm at 1.61 eV, and at 2.09 eV all of them do, a spread of 0.48 eV. By axis, it is first reached at 1.61 eV along a, 2.09 eV along b and 1.72 eV along c.", "Up to 9 eV, the mean ε₂, smoothed by 0.1 eV, has peaks of 3.6 at 2.0 eV, 0.24 at 3.7 eV and 6.2 at 5.8 eV.", "Light of 589 nm lies above the direct gap, so the index there is the real part of a complex one, which we haven't tested and which can change fast with the wavelength. The mean index doesn't rise from 656 nm to 486, where it is 2.88 and 1.99, so it has no Abbe number.", "The mean indices, the absorption, its onsets and the efficiency are from n and k averaged over the three principal polarisations, whose permittivities are the eigenvalues of the complex tensor. The electronic permittivity is the mean of those eigenvalues in the static limit, and so needn't be the mean index squared. At 589 nm the three polarisations have indices of 1.87, 2.28 and 2.37, and coefficients 4πk/λ of 57, 1.1 and 3.6 per μm. Where the polarisations differ much, a real film or powder can be far from their mean, depending on its grains' size and orientation. Strong transitions at lower photon energies push at least one polarisation's ε₁ near or below zero there. Local fields and those transitions' lifetimes would move and weaken that resonance, so the values at this wavelength are only rough.", "Sunlight (AM1.5G) offers 26.7 mA/cm² above the band gap of 1.56 eV, of which a film 500 nm thick on a mirror, with no reflection at its front, absorbs 22.0. With only the radiative loss of a perfect absorber with that gap, a film's efficiency would be 25.6%.", "The remaining notes are on the crystal's structure and ground state.", "The magnetic order is undecided, since the lowest states are too close to rank with confidence.", "The gap depends on the order: in r²SCAN+U and on the same k-points, another state, with a net moment of 0.5 μB per formula unit, has a gap that is 0.07 eV narrower."]}, "run_times": {"this_property": ["HSE06 single point with band energies (76 atoms, 8 k-points, bands at 3 k-points, spin-polarised): 3.4 min on 32 vCPUs (Intel Xeon).", "r²SCAN+U single point with independent-particle optics (76 atoms, 48 k-points, 24-point k-mesh for the optics, 645 bands, k·p interpolation between the k-points, spin-polarised): 4.1 min on 16 vCPUs (AMD EPYC).", "r²SCAN+U single point with independent-particle optics (76 atoms, 48 k-points, 1 k-point for the optics, 233 empty bands, spin-polarised): 4.1 min on 16 vCPUs (AMD EPYC).", "Together these used 4.0 vCPU-hours."]}}